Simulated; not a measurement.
{"formula": "TaAuAl", "space_group": "P4/nmm", "property": "orbital make-up of the electronic states", "method": {"name": "r²SCAN, with Löwdin's projections of the states", "program": "our DFT code", "known_error": "In our tests on 61 crystals, our DFT code and VASP agreed within 0.05 eV on a centre and 1 point on a share nine times in ten, but another choice of orbitals often changes a share by 10 to 60% of itself, and typically moves a centre by 0.1 eV, or by 0.3 for an early metal's d and 0.7 for a metal's p."}, "notes": ["Our DFT code projects the states on free atoms' orbitals, made orthogonal by Löwdin's method, and our own script averages over energy, so counts and shares are approximate.", "A shell's centre is the mean energy of the middle 80% of its filled states, over all its element's atoms, and its marks are the means around their 10% and 90% points. Its count includes its share of the bonds, so a formally empty shell has one too.", "Energies are from the Fermi level, and states are counted down to −12 eV, or −17 for Ta 5d and Al 3p. A shell may have gaps between its marks, so its centre is a mean and needn't be a level. Weight in a distant band can pull a mark far out, and the centre too.", "Densities of states are of both spins, and are converged to about 5%, except beside narrow peaks and in dips. Those at the Fermi level are averaged over about 0.1 eV, so beside a steep edge they take in its tail.", "The rest of the states lies in shells that aren't named, such as most elements' outer s, or in no orbital, as between the atoms. Most metals' empty p shells aren't projected on, so their neighbours' counts and shares take in part of that weight.", "These states are calculated without spin–orbit coupling, which would split Au 5d and Ta 5d."], "structure": {"origin_choice": 2, "cell": {"a": 3.416, "c": 8.777}, "sites": [["Ta", "2c", 0.25, 0.25, 0.0715], ["Au", "2c", 0.25, 0.25, 0.396], ["Al", "2c", 0.25, 0.25, 0.7427]], "relaxed_in": "r²SCAN", "starting_structure": "a calculated one from the Alexandria database"}, "values": {"filled_shells": {"Ta 5d": {"electrons_per_atom": 4.1, "centre_eV": -2.0, "lower_mark_eV": -4.7, "upper_mark_eV": -0.5}, "Au 5d": {"electrons_per_atom": 9.6, "centre_eV": -5.12, "lower_mark_eV": -6.6, "upper_mark_eV": -3.4}, "Al 3p": {"electrons_per_atom": 2.4, "centre_eV": -3.71, "lower_mark_eV": -7.5, "upper_mark_eV": -0.5}}, "states_at_the_fermi_level_per_eV_per_atom": 0.44, "mean_states_per_eV_per_atom_in_ranges_from_the_fermi_level": {"−1.5 to 0 eV": 0.7, "−0.3 to 0 eV": 0.54, "0 to 0.3 eV": 0.39, "0 to 1.5 eV": 0.36}, "shares_at_the_fermi_level_percent": {"Ta 5d": 50, "Al 3p": 25, "Au 5d": 8, "the rest": 17}, "states_at_the_fermi_level_per_eV_per_atom_of_its_element": {"Ta 5d": 0.66, "Au 5d": 0.1, "Al 3p": 0.33}}, "ground_state": {"method": "r²SCAN", "program": "our DFT code", "energy_above_hull_meV_per_atom": 86, "magnetic_order": "none"}, "notes_on_the_results": {"notes": ["Within 1.5 eV of the Fermi level the density of states, per eV and atom and averaged over about 0.1 eV, is highest (1.09) at −0.95 eV. It stays above half of that from −1.53 to −0.18 eV, which reaches beyond those 1.5 eV. Within 1.5 eV of the Fermi level it is lowest (0.20) at +0.75 eV."]}, "run_times": {"this_property": ["Our DFT code, r²SCAN single point with density of states (6 atoms, 400 k-points, 2,888-point k-mesh for the density of states): 26 s on 4 vCPUs (AMD EPYC)."]}}